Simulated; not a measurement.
{"formula": "Ba4TiSn3Si12O36", "space_group": "P312", "property": "Mössbauer parameters", "of": {"nucleus": "119Sn"}, "method": {"name": "r²SCAN", "program": "dft", "known_error": "In our tests its isomer shifts missed 27 measured ones by 0.12 mm/s on average, and its splittings were typically a quarter off, and too large for tin(II)."}, "notes": ["The parameters are for atoms at rest. Velocities are for the γ ray of 23.87 keV. The splitting has the sign of eQVzz, for the excited level's tabulated quadrupole moment Q of −132 mb (Stone, IAEA, INDC(NDS)-0833, 2021). A site's number counts its element's sites in the structure's order.", "The isomer shift is against CaSnO₃ or SnO₂, from the density at the nucleus by a straight line that is fitted to the measured shifts of 27 sites. How well it ranks similar crystals hasn't been tested.", "Spin–orbit coupling is left out, which can move the gradients at and beside Sn. In our tests it moved some heavy elements' by next to nothing, and Bi's in Bi₂Se₃ by over half.", "The remaining notes are on the crystal's structure and ground state.", "In a wide-gap oxide of Ti, V, Nb, Ta, Mo or W, the gap in r²SCAN is typically 0 to 15% below the measured edge of absorption, by our tests."], "values": {"sites": {"Sn1": {"isomer_shift_mm_per_s": -0.2, "quadrupole_splitting_mm_per_s": 0.09, "Vzz_1e21_V_per_m2": -1.07, "asymmetry": 0, "Vzz_axis": "along c"}, "Sn2": {"isomer_shift_mm_per_s": -0.19, "quadrupole_splitting_mm_per_s": 0.09, "Vzz_1e21_V_per_m2": -1.06, "asymmetry": 0, "Vzz_axis": "along c"}}, "mean_isomer_shift_mm_per_s": -0.19}, "structure": {"cell": {"a": 6.728, "c": 19.732}, "sites": [["Ba", "1a", 0, 0, 0], ["Ba", "1b", 0, 0, 0.5], ["Ba", "2g", 0, 0, 0.2483], ["Ti", "1c", "1/3", "2/3", 0], ["Sn", "1d", "1/3", "2/3", 0.5], ["Sn", "2h", "1/3", "2/3", 0.2488], ["Si", "6l", 0.4491, 0.0478, 0.1224], ["Si", "6l", 0.4469, 0.0498, 0.6257], ["O", "6l", 0.0848, 0.4112, 0.1914], ["O", "6l", 0.0874, 0.4095, 0.5575], ["O", "6l", 0.088, 0.4088, 0.6937], ["O", "6l", 0.0986, 0.4217, 0.0558], ["O", "6l", 0.4167, 0.1389, 0.3742], ["O", "6l", 0.4156, 0.1412, 0.8788]], "relaxed_in": "r²SCAN", "starting_structure": "a calculated one from the Materials Project"}, "ground_state": {"method": "r²SCAN", "program": "dft", "energy_above_hull_meV_per_atom": 0, "magnetic_order": "none"}, "notes_on_the_results": {"notes": ["By Löwdin's projections, Sn1's valence shell holds 0.75 s and 1.41 p electrons, of which the p orbital along the axis of Vzz holds 0.48 electrons, and the two across it 0.47 each on average; Sn2's valence shell holds 0.75 s and 1.41 p electrons, of which the p orbital along the axis of Vzz holds 0.48 electrons, and the two across it 0.47 each on average. These counts move charge from anions to cations, so they compare only between sites with like neighbours, and to about 0.03 electron. In our tests an imbalance of under 0.2 electron followed the gradient poorly. In a few test crystals an s electron was worth about +3.6 mm/s of shift, and a p electron −0.4."]}, "run_times": {"this_property": ["r²SCAN single point with electric field gradients (56 atoms, 75 k-points): 35 s on 16 vCPUs (AMD EPYC).", "r²SCAN single point (56 atoms, 75 k-points): 46 s on 16 vCPUs (AMD EPYC).", "Together these used 22 vCPU-minutes."]}}